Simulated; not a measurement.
{"material": "amorphous B₄₅C₃₇H₁₈ at 2.397 g/cm³", "nominal_atomic_percent": {"B": 45.0, "C": 37.0, "H": 18.0}, "how_its_cells_were_made": "Learned potentials (NEPs) cooled 6 melts of about 111 atoms (starting temperature 3600 to 3900 K) at 130 to 530 K/ps, at the stated density. Of several coolings of each, the amorphous one of lowest energy was annealed by the learned potential PET-MAD. The amorphous ones were 6 from NEP89. VASP, in r²SCAN+rVV10 without spin, then relaxed each glass's atoms at 0 K. Springs hindered gas molecules from forming while it was hot, and where there is Si they also hinder any O from bonding to C or H. The density is an input. So fast a quench leaves far more dangling bonds than a real film has, and the composition may really crystallise or unmix.", "cell": "Number 6 of 6. One cell's values scatter about the glass's.", "atoms_in_the_cell": {"B": 50, "C": 41, "H": 20}, "structure": {"method": "A learned potential's quench, last relaxed in r²SCAN+rVV10 by our DFT code.", "cubic_cell_side_angstrom": 9.002, "positions_angstrom": {"B": [[8.92, 0.96, 5.52], [5.4, 7.65, 8.77], [4.31, 3.0, 6.61], [6.66, 1.32, 1.39], [4.78, 6.72, 3.88], [7.9, 8.82, 8.83], [6.8, 4.81, 0.59], [4.75, 4.91, 4.19], [8.21, 0.55, 1.41], [4.21, 1.37, 0.65], [6.09, 1.25, 7.74], [4.62, 0.26, 6.81], [8.25, 3.91, 1.41], [6.94, 8.42, 3.6], [5.83, 3.86, 8.58], [4.11, 5.66, 2.66], [4.28, 1.06, 2.4], [0.53, 4.2, 3.63], [0.43, 0.8, 0.39], [1.87, 6.98, 2.96], [0.02, 5.84, 2.9], [0.02, 2.6, 0.12], [4.14, 3.82, 8.26], [1.55, 3.92, 5.97], [8.19, 7.1, 8.55], [7.1, 4.84, 3.58], [1.8, 1.53, 2.61], [4.71, 5.82, 6.76], [0.09, 1.17, 2.68], [8.08, 2.2, 1.74], [6.65, 6.31, 8.8], [5.8, 0.35, 2.58], [5.77, 2.06, 2.8], [1.69, 1.95, 0.58], [1.09, 0.87, 4.23], [8.47, 8.42, 2.69], [6.34, 4.38, 6.09], [8.37, 0.48, 4.04], [1.01, 7.0, 6.89], [8.72, 5.27, 5.64], [7.2, 0.45, 5.21], [7.37, 6.45, 7.1], [2.74, 5.55, 6.13], [4.96, 2.92, 0.58], [3.69, 6.08, 0.94], [3.49, 1.37, 6.29], [0.41, 2.05, 6.68], [1.93, 0.31, 8.68], [6.95, 8.51, 1.78], [3.9, 8.69, 1.62]], "C": [[2.39, 7.12, 7.65], [2.78, 1.26, 4.86], [2.73, 7.96, 8.67], [2.15, 2.25, 4.07], [6.31, 7.04, 4.08], [8.51, 7.58, 6.94], [1.24, 3.45, 8.6], [2.62, 5.87, 2.17], [4.05, 5.82, 5.27], [5.94, 1.42, 5.17], [0.49, 4.56, 2.11], [8.3, 2.08, 7.77], [3.96, 7.62, 0.51], [5.27, 1.69, 6.47], [7.56, 0.75, 7.65], [8.0, 8.94, 6.46], [5.26, 4.21, 7.18], [1.13, 5.44, 6.28], [4.42, 2.59, 1.97], [1.75, 3.6, 4.46], [1.72, 4.88, 1.51], [2.41, 0.05, 4.02], [3.27, 5.04, 8.75], [8.51, 5.19, 4.19], [2.89, 0.38, 2.62], [5.73, 1.64, 0.15], [6.27, 2.62, 4.2], [6.88, 7.72, 0.45], [2.35, 7.61, 4.32], [2.94, 1.57, 8.77], [3.7, 7.27, 4.8], [0.42, 7.24, 2.45], [5.82, 6.83, 7.26], [7.66, 4.94, 6.63], [1.63, 2.96, 7.2], [6.89, 4.46, 2.12], [3.27, 5.89, 7.5], [6.02, 4.12, 4.58], [5.37, 8.18, 7.32], [1.99, 4.47, 0.22], [2.99, 2.32, 7.45]], "H": [[0.61, 7.18, 1.37], [8.05, 4.48, 7.53], [3.6, 3.16, 2.36], [1.26, 0.45, 7.65], [7.62, 2.9, 7.53], [4.22, 4.43, 3.08], [0.04, 6.46, 0.05], [6.1, 3.76, 2.2], [6.77, 6.37, 3.32], [1.0, 5.31, 7.39], [4.03, 7.98, 5.54], [4.85, 5.63, 1.6], [2.47, 4.33, 4.06], [7.36, 2.58, 4.14], [6.67, 6.76, 5.06], [5.19, 0.85, 4.62], [1.55, 7.48, 5.07], [1.86, 2.53, 1.75], [8.02, 4.46, 0.19], [3.8, 3.42, 5.62]]}}, "density": {"method": "It's an input.", "g_per_cm3": 2.4}, "pressure": {"method": "The static pressure at that density, in r²SCAN+rVV10 by our DFT code.", "known_error": "It was within 1.5 GPa of VASP's in 19 films. It depends on the quench, and isn't a prediction of a deposited film's stress.", "caution": "Some of these results are doubtful; see the notes after them.", "gpa": 13.6, "notes_on_the_results": {"caution": ["At this density the quenched network is strongly compressed, so the values below aren't those of a film that is free of stress."]}}, "thermal_conductivity": {"method": "Calculated by the harmonic theory of Allen and Feldman, in r²SCAN+rVV10 without spin, by our plane-wave PAW DFT code. That relaxed the cell's atoms again at its volume, to 0.003 eV/Å, and found its force constants by perturbation theory, at 500 eV and the k-point (¼, ¼, ¼). They were interpolated to 4×4×4 wavevectors, with the long-ranged forces of the Born charges. A mode's diffusivity sums its couplings to the others by the heat flux, and we gave that sum's delta function a Gaussian's standard deviation of 2.4 meV, which is four spacings of the lower half of the modes. The modes have Bose–Einstein statistics, and the structure is frozen at every temperature. Anharmonicity, the long free paths of sound waves, any electrons' heat and a film's interfaces are left out.", "known_error": "It failed its check, and can read far too low. For 17 films of silicon nitride, silicon and carbon at room temperature, it gave a median 0.7 of the measured value, and 0.4 to 1.0 for eight in ten. It told them apart no better than one constant does. Hydrogenated silicon came out at a third of the measured value, and a bulk diamond-like carbon at under a tenth. Three carbon films read 0.8 to 1.5 at room temperature, and 0.4 to 0.9 at 100 K.", "cautions": ["Some of these results are doubtful; see the notes after them."], "at_300_k_w_per_m_k": 1.66, "along_x_y_and_z_at_300_k_w_per_m_k": [1.88, 1.43, 1.67], "by_temperature_w_per_m_k": {"100 K": 0.469, "150 K": 0.83, "200 K": 1.16, "250 K": 1.44, "300 K": 1.66, "400 K": 1.98, "500 K": 2.18, "600 K": 2.31}, "notes_on_the_results": {"cautions": ["In this cell, halving or doubling the Gaussian changes the value at 100 K by 26%."]}}, "dielectric_response": {"method": "Perturbation theory in r²SCAN+rVV10 by our DFT code, on a shifted 2×2×2 mesh, with the ions' part from the harmonic modes at Γ. One soft mode can dominate that part in a cell.", "known_error": "These weren't checked against measurements, and defect levels in a quenched cell's gap can inflate them. In 16 cells the electronic constant was a median 7% above that of a method in VASP, and the static one 11%.", "electronic_dielectric_constant": 13.2, "static_dielectric_constant": 39.1, "mean_born_charges_e": {"B": 0.86, "C": -0.99, "H": -0.11}}, "run_times": ["r²SCAN+rVV10 relaxation, perturbation theory with a field and Allen–Feldman sums in our DFT code (111 atoms): 352 s on 16 vCPUs (AMD EPYC)."]}